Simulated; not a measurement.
{"formula": "K4Cm2(CO3)3F4", "space_group": "C2", "property": "electric field gradients and quadrupole couplings", "method": {"name": "r²SCAN", "program": "dft", "known_error": "In our tests on 74 crystals, none a known magnet or with a U, 83 quadrupole couplings lay typically 10% from the measured ones, but small ones can be far off, and in four salts with nearly degenerate d orbitals Fe's Mössbauer splittings were mostly 1.6 to 3 times too large."}, "notes": ["The gradients are for atoms at rest. Vzz is the tensor's principal value of largest size. A coupling is the size of eQVzz/h, for the isotope's tabulated quadrupole moment Q (Stone, IAEA, INDC(NDS)-0833, 2021). A site's number counts its element's sites in the structure's order.", "Spin–orbit coupling is left out, which can move the gradients at and beside Cm. In our tests it moved some heavy elements' by next to nothing, and Bi's in Bi₂Se₃ by over half.", "The gradients are those of the magnetic state, whose order, uneven filling of the orbitals or slight distortion can give a site a gradient or an asymmetry that the structure's symmetry forbids. Where it makes a site's atoms differ, the largest is given. An NQR line leaves out the hyperfine field of that order, which would split it.", "The remaining notes are on the crystal's structure and ground state.", "Nearly all the compounds of Cm from which the hull is built are copies of like elements' compounds, so a missing competing phase is likelier than usual.", "The gap in r²SCAN is typically 20 to 30% too narrow, by our tests.", "With spin–orbit coupling a gap in r²SCAN is usually too narrow, so it needn't be nearer the real one than the gap without.", "r²SCAN can choose the wrong magnetic order, or give one to a crystal that really has none."], "caution": "Some of these results are doubtful; see the notes after them.", "values": {"sites": {"K1": {"Vzz_1e21_V_per_m2": -1.22, "asymmetry": 0.81, "Vzz_axis": "along c", "isotope": "39K", "quadrupole_coupling_size_MHz": 1.78, "highest_NQR_line_MHz": 0.981}, "K2": {"Vzz_1e21_V_per_m2": -1.95, "asymmetry": 0.41, "Vzz_axis": "at 42° to its shortest bond (to O)", "isotope": "39K", "quadrupole_coupling_size_MHz": 2.84, "highest_NQR_line_MHz": 1.46}, "K3": {"Vzz_1e21_V_per_m2": -1.49, "asymmetry": 0.8, "Vzz_axis": "towards a neighbouring O", "isotope": "39K", "quadrupole_coupling_size_MHz": 2.17, "highest_NQR_line_MHz": 1.19}, "Cm": {"Vzz_1e21_V_per_m2": null}, "C1": {"Vzz_1e21_V_per_m2": 3.04, "asymmetry": 0.01}, "C2": {"Vzz_1e21_V_per_m2": 3.07, "asymmetry": 0.15}, "O1": {"Vzz_1e21_V_per_m2": 10.8, "asymmetry": 0.57, "isotope": "17O", "quadrupole_coupling_size_MHz": 6.69, "highest_NQR_line_MHz": 1.9}, "O2": {"Vzz_1e21_V_per_m2": 11.1, "asymmetry": 0.8, "isotope": "17O", "quadrupole_coupling_size_MHz": 6.88, "highest_NQR_line_MHz": 1.88}, "O3": {"Vzz_1e21_V_per_m2": 11.1, "asymmetry": 0.83, "isotope": "17O", "quadrupole_coupling_size_MHz": 6.85, "highest_NQR_line_MHz": 1.86}, "O4": {"Vzz_1e21_V_per_m2": 10.8, "asymmetry": 0.91, "isotope": "17O", "quadrupole_coupling_size_MHz": 6.7, "highest_NQR_line_MHz": 1.8}, "O5": {"Vzz_1e21_V_per_m2": 10.7, "asymmetry": 0.63, "isotope": "17O", "quadrupole_coupling_size_MHz": 6.65, "highest_NQR_line_MHz": 1.87}, "F1": {"Vzz_1e21_V_per_m2": -2.58, "asymmetry": 0.76}, "F2": {"Vzz_1e21_V_per_m2": -1.4, "asymmetry": 0.98}}}, "structure": {"cell": {"a": 10.482, "b": 9.08, "c": 7.035, "beta": 102.3}, "sites": [["K", "2a", 0, 0, 0], ["K", "2b", 0, 0.1555, 0.5], ["K", "4c", 0.1841, 0.6871, 0.8843], ["Cm", "4c", 0.1455, 0.4965, 0.3547], ["C", "2a", 0, 0.351, 0], ["C", "4c", 0.155, 0.822, 0.3721], ["O", "2a", 0, 0.4928, 0], ["O", "4c", 0.0703, 0.2817, 0.1447], ["O", "4c", 0.0795, 0.7469, 0.2381], ["O", "4c", 0.1523, 0.9617, 0.3778], ["O", "4c", 0.2373, 0.7503, 0.5045], ["F", "4c", 0.0844, 0.4726, 0.6544], ["F", "4c", 0.1951, 0.0115, 0.82]], "relaxed_in": "r²SCAN", "starting_structure": "a guess, made by putting other elements into another crystal's structure, with its cell estimated from like compounds, by learned potentials and a fit to DFT's volumes"}, "ground_state": {"method": "r²SCAN", "program": "dft", "energy_above_hull_meV_per_atom": 0, "magnetic_order": "antiferromagnetic"}, "notes_on_the_results": {"notes": ["In 10²¹ V/m², Vzz comes out as +20.4 (asymmetry 0.74) at Cm. That isn't given as a value, since the f shell may be partly filled, and this calculation can't be relied on for which of its orbitals are filled.", "Where the asymmetry is near 1, Vzz's sign and axis say little."]}, "run_times": {"this_property": ["r²SCAN single point with electric field gradients (22 atoms, 120 k-points, spin-polarised): 1.7 min on 16 vCPUs (Intel Xeon)."]}}